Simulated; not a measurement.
{"formula": "GaAs", "space_group": "F-43m", "property": "point defect", "of": {"defect": "P on Ga's site"}, "method": {"name": "r²SCAN supercell at one k-point, searched from several starting structures in PBEsol, corrected for its size, and set against HSE06's band edges, with the energies of the states that are stable or nearly so from a larger supercell of 128 atoms", "program": "VASP 6.6.1, with our DFT code for the band edges and the permittivity, and pydefect 0.10.1 for the correction", "known_error": "This sort of defect wasn't checked systematically, but donors' levels deeper than 0.1 eV were 0.4 eV from measured ones on average, and anion vacancies' 0.6 eV; formation energies were 0.5 eV off for Schottky and Frenkel pairs, nearly all in halides, and a like calculation of neutral oxygen vacancies was 0.8 eV off; those tests had no larger supercell."}, "notes": ["Only the nearest neighbours are listed, so longer bonds may be left out."], "caution": "Some of these results are doubtful; see the notes after them.", "structure": {"cell": {"a": 5.666}, "sites": [["Ga", "4a", 0, 0, 0], ["As", "4c", 0.25, 0.25, 0.25]], "relaxed_in": "r²SCAN", "starting_structure": "a measured one from the Crystallography Open Database"}, "values": {"host_band_gap_eV": 1.35, "stable_charges": [2, 1, 0], "transition_levels": [{"charges": "+2/+1", "above_valence_band_eV": 0.49, "below_conduction_band_eV": 0.86}, {"charges": "+1/0", "above_valence_band_eV": 0.85, "below_conduction_band_eV": 0.5}], "formation_energy_with_fermi_level_at_valence_band_top_eV": {"+2": 0.74, "+1": 1.24, "0": 2.09, "-1": 3.67, "-2": 5.45}, "formation_energy_with_fermi_level_in_mid_gap_eV": 1.91, "growth_for_these_energies": {"favours_the_defect": "most", "chemical_potentials_from_elements_at_0_K_eV": {"P": -0.14, "Ga": -0.91}, "in_equilibrium_with": ["elemental As", "solid GaP from the Materials Project"]}, "unpaired_electrons": {"+2": 0, "+1": 1, "0": 0}, "capture_of_a_carrier": {"charge_before": 0, "captures": "hole", "zero_phonon_line_eV": 0.85, "relaxation_energy_eV": 0.2, "mean_phonon_energy_meV": 25, "huang_rhys_factor": 7.9, "classical_barrier_to_nonradiative_capture_eV": 0.55, "emission_peak_if_radiative_eV": 0.66, "emission_width_at_300_K_eV": 0.25}}, "ground_state": {"method": "r²SCAN", "program": "our DFT code", "energy_above_hull_meV_per_atom": 0, "magnetic_order": "none"}, "notes_on_the_results": {"notes": ["Charges from +2 to −4 were calculated, in a supercell of 54 atoms whose images lie 12.0 Å apart. There, at one mean-value k-point, away from Γ, VASP relaxed 25 defect structures with PBEsol, and then, with r²SCAN, the best at each charge that the defect held. A relaxation stops, often at its first step in the second functional, once it is predicted to gain under 4 meV more in the first or 8 meV in the second, and that gain is counted. One that runs out of steps may have up to 50 meV left. The size correction (after Kumagai and Oba) uses a static permittivity of 13.6.", "Aligned by the mean electrostatic potential, HSE06's valence-band top lies 0.16 eV below r²SCAN's, and its conduction-band bottom 0.25 eV above r²SCAN's, whose gap is 0.94 eV with the supercell's settings. Unless it is said below, a deep level stays put while those edges move, so its depth changes by that edge's shift.", "With r²SCAN, VASP also relaxed the states that are stable or nearly so in a larger supercell, of 128 atoms whose images lie 16.0 Å apart, and corrected them likewise. That changed their energies by −0.07 eV at +2, +0.05 eV at +1, +0.09 eV at 0 and +0.20 eV at −1. The results include those changes, while the structures, the relaxation that follows a capture and any other state's energy are the first cell's. Counting from the valence-band top, the first cell alone gave (+2/+1) at 0.38 eV; (+1/0) at 0.81 eV. A still larger cell might move (+2/+1) by up to as much again, either way.", "No negative state was found to be stable in the gap (though the crossing (0/−1) lies only 0.23 eV inside the conduction band).", "At a charge of +2, it has 4 As at 2.40 Å, where Ga had 4 As at 2.45 Å. At a charge of +1, with one unpaired electron and 63% of the atoms' spin on one P and two As, it has 4 As at 2.41 to 2.47 Å, where Ga had 4 As at 2.45 Å. At a charge of 0, it has 4 As at 2.43 to 2.54 Å, where Ga had 4 As at 2.45 Å.", "At a charge of −2 it or the atoms near it can rearrange, but the best such structure that was found misses being stable by 0.66 eV where it comes nearest: it has 3 As at 2.39 to 2.46 Å, where Ga had 4 As at 2.45 Å (of which 1 As is now 3.05 Å away), and lies 1.0 Å off the site.", "At a charge of 0 the defect can capture a hole from the valence-band top, which frees 0.85 eV. The atoms then move, by 3.1 amu^½ Å in mass-weighted distance, and give 0.20 eV to phonons, so the emission peaks at 0.66 eV. Of that relaxation, 0.02 eV is the correction for the cell's size, mostly for the ions' polarisation beyond it. The motion and its forces are only those within the cell. By the forces that set off that motion, the phonons' mean energy is 25 meV, and so the Huang–Rhys factor is 7.9. That makes the band 0.16 eV wide at half its height in the cold, and 0.25 eV at 300 K. The two states' parabolas cross 0.55 eV up, which is the classical barrier to capture without light. Any error in HSE06's gap passes into these energies. Stiff modes rule the phonons' mean energy, so the Huang–Rhys factor is a lower bound. In our tests in GaN, this method's emission peaks were 0.15 to 0.9 eV too low.", "With the Fermi level at the valence-band top, the formation energy is 7.58 eV at a charge of −3 and 10.10 eV at −4. By these runs those charges are never stable, and in a larger cell the defect may not keep them.", "The functionals r²SCAN, HSE06 and DD-RSH-CAM agree that this defect can turn positive (a donor level), and that it is stable at a charge of +2, +1 and 0. A level counts here however deep it is, and needn't dope the crystal. Of the levels that can be compared, (+2/+1) differs most: r²SCAN, HSE06 and DD-RSH-CAM put it 36%, 51% and 46% of the way up their gaps, and differ by 15% of the gap. These results aren't independent: each hybrid starts from r²SCAN's structures and spins and tries no other charge, and r²SCAN takes HSE06's band edges.", "Across a series of dopants on Ga's site in this crystal, r²SCAN, HSE06 and DD-RSH-CAM mostly agree on the trend of the levels that all three give as values. Among 19 dopants, 142 pairs of those levels have the same charges and lie at least 5% of the gap apart in some functional, and all three put 128 of these pairs in the same order. That leaves out any level that one of them doesn't settle, on which they may agree less. On whether a dopant can turn positive, negative, both or neither anywhere in the gap, they agree for 26 of the 29 whose stable charges all three give.", "The remaining notes are on the crystal's structure and ground state.", "At its size, the gap in r²SCAN is typically 20 to 40% too narrow, by our tests, and can be under half the real one."]}, "run_times": {"this_property": ["Our DFT code, r²SCAN single point (2 atoms, 6×6×6 k-mesh): 3 s on 4 vCPUs (AMD EPYC).", "Our DFT code, HSE06 single point with band energies (2 atoms, 7×7×7 k-mesh, bands at 1 k-point): 8 s on 16 vCPUs (AMD EPYC).", "Our DFT code, r²SCAN single point with band energies (2 atoms, 7×7×7 k-mesh, bands at 4 k-points): 4 s on 4 vCPUs (AMD EPYC).", "Our DFT code, r²SCAN DFPT Γ-point phonons, permittivity and Born charges with their ground state (2 atoms, 8×8×8 k-mesh, further k-points of its own for the field's response): 16 s on 4 vCPUs (Intel Xeon).", "pydefect, finite-size charge corrections, 33 runs: 2 s each on 4 vCPUs (Intel Xeon), summing to 66 s.", "Its runs, timed or not, include those on the perfect crystal, and any on an element, but not those behind its hull of competing phases."]}}